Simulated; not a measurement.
{"formula": "C12H8Br2GeN2", "space_group": "C2/c", "property": "electric field gradients and quadrupole couplings", "method": {"name": "r²SCAN+rVV10", "program": "dft", "known_error": "In our tests on 74 crystals, 83 quadrupole couplings of various elements lay typically 10% from the measured ones, and within 25% four times in five, though small ones can be far off."}, "notes": ["The gradients are for atoms at rest. Vzz is the tensor's principal value of largest size. A coupling is the size of eQVzz/h, for the isotope's tabulated quadrupole moment Q (Stone, IAEA, INDC(NDS)-0833, 2021). A site's number counts its element's sites in the structure's order.", "Our tests had no ²H, and no ¹⁴N in a molecule. Where water or a CH₃, NH₃ or NH₄ group turns, a measured coupling is an average, and can be far smaller."], "caution": "Some of these results are doubtful; see the notes after them.", "values": {"sites": {"N": {"Vzz_1e21_V_per_m2": -4.12, "asymmetry": 0.24, "isotope": "14N", "quadrupole_coupling_size_MHz": 2.04, "highest_NQR_line_MHz": 1.65}, "H1": {"Vzz_1e21_V_per_m2": 2.82, "asymmetry": 0.07, "isotope": "2H", "quadrupole_coupling_size_MHz": 0.195, "highest_NQR_line_MHz": 0.149}, "H2": {"Vzz_1e21_V_per_m2": 2.68, "asymmetry": 0.07, "isotope": "2H", "quadrupole_coupling_size_MHz": 0.185, "highest_NQR_line_MHz": 0.142}, "H3": {"Vzz_1e21_V_per_m2": 2.73, "asymmetry": 0.03, "isotope": "2H", "quadrupole_coupling_size_MHz": 0.188, "highest_NQR_line_MHz": 0.142}, "H4": {"Vzz_1e21_V_per_m2": 2.79, "asymmetry": 0.04, "isotope": "2H", "quadrupole_coupling_size_MHz": 0.193, "highest_NQR_line_MHz": 0.146}, "Ge": {"Vzz_1e21_V_per_m2": -12.3, "asymmetry": 0.45, "isotope": "73Ge", "quadrupole_coupling_size_MHz": 58.5, "highest_NQR_line_MHz": 9.59}, "C1": {"Vzz_1e21_V_per_m2": -2.36, "asymmetry": 0.67}, "C2": {"Vzz_1e21_V_per_m2": 3.0, "asymmetry": 0.4}, "C3": {"Vzz_1e21_V_per_m2": 2.9, "asymmetry": 0.19}, "C4": {"Vzz_1e21_V_per_m2": 3.48, "asymmetry": 0.93}, "C5": {"Vzz_1e21_V_per_m2": 4.11, "asymmetry": 0.16}, "C6": {"Vzz_1e21_V_per_m2": 3.18, "asymmetry": 0.24}, "Br": {"Vzz_1e21_V_per_m2": 17.8, "asymmetry": 0.33, "Vzz_axis": "towards a neighbouring Ge", "isotope": "79Br", "quadrupole_coupling_size_MHz": 133, "highest_NQR_line_MHz": 67.6}}}, "structure": {"cell": {"a": 11.124, "b": 14.456, "c": 7.247, "beta": 89.95}, "sites": [["N", "8f", 0.0597, 0.1735, 0.4082], ["H", "8f", 0.0632, 0.4893, 0.3907], ["H", "8f", 0.135, 0.1019, 0.6256], ["H", "8f", 0.1519, 0.3984, 0.6597], ["H", "8f", 0.1891, 0.2438, 0.8002], ["Ge", "4e", 0, 0.0606, 0.25], ["C", "8f", 0.032, 0.2567, 0.3345], ["C", "8f", 0.033, 0.4252, 0.3289], ["C", "8f", 0.0645, 0.3408, 0.4184], ["C", "8f", 0.1142, 0.1699, 0.5712], ["C", "8f", 0.1235, 0.3356, 0.5897], ["C", "8f", 0.1456, 0.2503, 0.6671], ["Br", "8f", 0.2, 0.0771, 0.0279]], "relaxed_in": "r²SCAN+rVV10", "starting_structure": "a measured one from the Crystallography Open Database"}, "ground_state": {"method": "r²SCAN+rVV10", "program": "dft", "energy_above_hull_meV_per_atom": 217, "magnetic_order": "none"}, "notes_on_the_results": {"notes": ["By Löwdin's projections, Br's p orbital along the axis of Vzz holds 1.71 electrons, and the two across it 1.91 each on average. These counts move charge from anions to cations, so they compare only between sites with like neighbours, and to about 0.03 electron. In our tests an imbalance of under 0.2 electron followed the gradient poorly.", "Where the asymmetry is near 1, Vzz's sign and axis say little.", "The remaining notes are on the crystal's structure and ground state.", "In our tests on crystals of molecules, so narrow a gap in r²SCAN+rVV10 was typically 25 to 40% narrower than HSE06's, which may itself be too narrow."]}, "run_times": {"this_property": ["r²SCAN+rVV10 single point with electric field gradients (50 atoms, 64 k-points): 26 s on 16 vCPUs (Intel Xeon).", "r²SCAN+rVV10 single point (50 atoms, 64 k-points): 41 s on 16 vCPUs (Intel Xeon).", "Together these used 18 vCPU-minutes."]}}